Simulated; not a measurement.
{"formula": "VRu3Ga2", "space_group": "P4/mmm", "property": "orbital make-up of the electronic states", "method": {"name": "r²SCAN, with Löwdin's projections of the states", "program": "our DFT code", "known_error": "In our tests on 61 crystals, our DFT code and VASP agreed within 0.05 eV on a centre and 1 point on a share nine times in ten, but another choice of orbitals often changes a share by 10 to 60% of itself, and typically moves a centre by 0.1 eV, or by 0.3 for an early metal's d and 0.7 for a metal's p."}, "notes": ["Our DFT code projects the states on free atoms' orbitals, made orthogonal by Löwdin's method, and our own script averages over energy, so counts and shares are approximate.", "A shell's centre is the mean energy of the middle 80% of its filled states, over all its element's atoms, and its marks are the means around their 10% and 90% points. Its count includes its share of the bonds, so a formally empty shell has one too.", "Energies are from the Fermi level, and states are counted down to −12 eV, or −17 for V 3d, Ga 4s and Ga 4p. A shell may have gaps between its marks, so its centre is a mean and needn't be a level. Weight in a distant band can pull a mark far out, and the centre too.", "Densities of states are of both spins, and are converged to about 5%, except beside narrow peaks and in dips. Those at the Fermi level are averaged over about 0.1 eV, so beside a steep edge they take in its tail.", "The rest of the states lies in shells that aren't named, such as most elements' outer s, or in no orbital, as between the atoms. Most metals' empty p shells aren't projected on, so their neighbours' counts and shares take in part of that weight."], "values": {"filled_shells": {"V 3d": {"electrons_per_atom": 3.7, "centre_eV": -2.9, "lower_mark_eV": -4.7, "upper_mark_eV": -1.0}, "Ru 4d": {"electrons_per_atom": 7.4, "centre_eV": -2.6, "lower_mark_eV": -5.0, "upper_mark_eV": -0.7}, "Ga 4s": {"electrons_per_atom": 1.0, "centre_eV": -7.6, "lower_mark_eV": -9.7, "upper_mark_eV": -4.0}, "Ga 4p": {"electrons_per_atom": 2.1, "centre_eV": -4.05, "lower_mark_eV": -7.9, "upper_mark_eV": -1.2}}, "states_at_the_fermi_level_per_eV_per_atom": 0.39, "mean_states_per_eV_per_atom_in_ranges_from_the_fermi_level": {"−1.5 to 0 eV": 0.91, "−0.3 to 0 eV": 0.58, "0 to 0.3 eV": 0.32, "0 to 1.5 eV": 0.79}, "shares_at_the_fermi_level_percent": {"Ru 4d": 68, "V 3d": 15, "Ga 4p": 9, "Ga 4s": 1, "the rest": 7}, "states_at_the_fermi_level_per_eV_per_atom_of_its_element": {"V 3d": 0.36, "Ru 4d": 0.53, "Ga 4s": 0.006, "Ga 4p": 0.1}}, "structure": {"cell": {"a": 3.005, "c": 8.922}, "sites": [["V", "1a", 0, 0, 0], ["Ru", "1d", 0.5, 0.5, 0.5], ["Ru", "2h", 0.5, 0.5, 0.1613], ["Ga", "2g", 0, 0, 0.336]], "relaxed_in": "r²SCAN", "starting_structure": "a calculated one from the Alexandria database"}, "ground_state": {"method": "r²SCAN", "program": "our DFT code", "energy_above_hull_meV_per_atom": 46, "magnetic_order": "none"}, "notes_on_the_results": {"notes": ["Within 1.5 eV of the Fermi level the density of states, per eV and atom and averaged over about 0.1 eV, is highest (1.55) at +1.30 eV. Within 1.5 eV of the Fermi level it is lowest (0.29) at +0.15 eV."]}, "run_times": {"this_property": ["Our DFT code, r²SCAN single point with density of states (6 atoms, 576 k-points, 3,872-point k-mesh for the density of states): 30 s on 4 vCPUs (AMD EPYC)."]}}